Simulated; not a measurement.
{"formula": "InAs", "space_group": "F-43m", "property": "the electronic and static permittivities, Born charges and optical vibrations at Γ", "method": {"name": "the dielectric response, starting from the crystal as relaxed in r²SCAN", "program": "our DFT code", "as_run": ["Our DFT code calculated the response to a field and the vibrations at Γ by perturbation theory in r²SCAN, for the relaxed crystal. The k-mesh may be coarse for the vibrations. It wasn't refined further, since a small error in their forces would change the static permittivity by under 4%."], "in_general": "Perturbation theory gives the electronic permittivity and, except in most magnets, the Born charges. Where it can't take the ground state's functional, another stands in. Harmonic vibrations give the ions' part. Against measurements, r²SCAN's electronic permittivity was typically 5% off (HSE06's 2%), at worst 31% high or 66% low, and the top frequency 3%. Across 120 crystals, r²SCAN's static permittivity was typically 4% off below 20, and 21% above. Our DFT code gives the electrons' response and force constants. A repeat uses VASP. Our own scripts take slopes where runs give only forces or Berry phases, impose symmetry and sum rules, find the modes, and apply Gonze and Lee's formulas.", "caveats": ["In our tests r²SCAN's ε∞ was 7% above measurement in GaAs, but 29% in Cu₂O, whose band edge has d states."]}, "notes": ["Our DFT code calculated the response to a field and the vibrations at Γ by perturbation theory in r²SCAN, for the relaxed crystal. The k-mesh may be coarse for the vibrations. It wasn't refined further, since a small error in their forces would change the static permittivity by under 4%."], "caution": "Some of these results are doubtful; see the notes after them.", "structure": {"cell": {"a": 6.109}, "sites": [["In", "4a", 0, 0, 0], ["As", "4c", 0.25, 0.25, 0.25]], "relaxed_in": "r²SCAN", "starting_structure": "a measured one from the Crystallography Open Database"}, "values": {"electronic_permittivity": null, "static_permittivity": null, "refractive_index": null, "birefringence": null, "lowest_optical_vibration_at_Γ_in_cm⁻¹": null, "highest_vibration_at_Γ_without_the_longitudinal_shift_in_cm⁻¹": null, "highest_vibration_at_Γ_with_the_longitudinal_shift_in_cm⁻¹": null}, "notes_on_the_results": {"notes": ["This tool's values are printed only as calculated, and are too unsure to count as results. In r²SCAN the gap is only 0.08 eV, which is under the limit that we set for relying on the response to a field.", "Electronic permittivity ε∞, with the ions held: 14.90. Well below the gap and above the vibrations, the mean gives a refractive index of 3.860. In r²SCAN, whose gaps are usually too narrow, the least direct gap is only 0.08 eV, so the index and the figures that follow from it may be too large. In our tests r²SCAN's ε∞ was 7% above measurement in GaAs, but 29% in Cu₂O, whose band edge has d states.", "Born charges in e, as means over directions: In +2.62, As −2.62.", "Static permittivity, with the ions free and the cell held: 17.8. The ions' part comes from the vibration at 210 cm⁻¹, whose kinetic energy is 61% As and 39% In.", "Optical vibrations at Γ, without the longitudinal shift, in cm⁻¹: 210* (×3). Those marked * are infrared-active. With the field that a long polar wave brings, the highest frequency in any direction is 230 cm⁻¹."], "on_the_method": {"caveats": ["This tool's values are printed only as calculated, and are too unsure to count as results.", "In r²SCAN, whose gaps are usually too narrow, the least direct gap is only 0.08 eV, so the index and the figures that follow from it may be too large."]}}, "run_times": {"this_calculation": ["Our DFT code, r²SCAN DFPT Γ-point phonons, permittivity and Born charges with their ground state (2 atoms, 9×9×9 k-mesh, 12×12×12 non-uniform k-mesh for the field's response in a reduced basis): 54 s on 4 vCPUs (Intel Xeon)."]}}